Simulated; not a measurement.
{"formula": "C3H7FeN2O2S", "space_group": "P-1", "property": "band gap", "method": {"name": "HSE06, without phonons or spin–orbit coupling", "program": "dft", "known_error": "In our tests on 44 magnetic insulators of 3d metals, HSE06 missed the measured gap, mostly an edge of absorption, by 0.7 eV on average, and was usually too wide."}, "notes": ["Excitations within a partly filled d shell can absorb light far below this gap.", "Coordinates of k are in the reciprocal axes of the conventional cell.", "The remaining notes are on the crystal's structure and ground state.", "r²SCAN+rVV10 can choose the wrong magnetic order, or give one to a crystal that really has none."], "caution": "Some of these results are doubtful; see the notes after them.", "values": {"band_gap_eV": 3.28, "gap_type": "indirect", "valence_top_at": "zone-boundary point k = (0.5, 0, 0.5)", "conduction_bottom_at": "zone-boundary point k = (0, 0, 0.5)", "least_direct_gap_eV": 3.48, "least_direct_gap_at": "zone-boundary point k = (0.5, 0, 0.5)"}, "structure": {"cell": {"a": 4.909, "b": 7.698, "c": 9.267, "alpha": 78.15, "beta": 81.43, "gamma": 80.96}, "sites": [["Fe", "2i", 0.0017, 0.1241, 0.3775], ["C", "2i", -0.0034, 0.251, 0.8442], ["C", "2i", 0.0589, 0.719, 0.3166], ["C", "2i", 0.2032, 0.6201, 0.0729], ["O", "2i", 0.4057, 0.5782, 0.6664], ["O", "2i", 0.4171, 0.1054, 0.1369], ["N", "2i", 0.2497, 0.708, 0.6387], ["N", "2i", 0.2568, 0.1054, 0.2431], ["H", "2i", 0.0266, 0.8874, 0.1027], ["H", "2i", 0.0263, 0.5834, 0.3738], ["H", "2i", 0.1697, 0.6434, 0.9564], ["H", "2i", 0.1776, 0.4811, 0.122], ["H", "2i", 0.2121, 0.2684, 0.8485], ["H", "2i", 0.271, 0.738, 0.3253], ["H", "2i", 0.4183, 0.6369, 0.0767], ["S", "2i", 0.182, 0.1291, 0.5813]], "relaxed_in": "r²SCAN+rVV10", "starting_structure": "a measured one from the Crystallography Open Database"}, "ground_state": {"method": "r²SCAN+rVV10", "program": "dft", "energy_above_hull_meV_per_atom": 386, "band_gap_eV": 1.84, "magnetic_order": "antiferromagnetic"}, "notes_on_the_results": {"notes": ["The moments change markedly in HSE06: one on Fe is 2.16 μB, against 0.87 μB in r²SCAN+rVV10.", "The remaining notes are on the crystal's structure and ground state.", "Its volume ends 6% smaller than in the measured structure from which it began. The calculation leaves out thermal and zero-point expansion."]}, "run_times": {"this_property": ["HSE06 single point with band energies (32 atoms, 30 k-points, bands at 6 k-points, spin-polarised): 70 s on 16 vCPUs (AMD EPYC)."]}}